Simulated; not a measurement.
{"formula": "K3CeSc2S6", "space_group": "C2/m", "property": "band gap", "method": {"name": "HSE06, without phonons or spin–orbit coupling", "program": "dft", "known_error": "We have no test on such magnets, and in our tests on 44 magnetic insulators of 3d metals HSE06 missed the measured gap by 0.7 eV on average."}, "notes": ["Coordinates of k are in the reciprocal axes of the conventional cell.", "The remaining notes are on the crystal's structure and ground state.", "r²SCAN leaves the 4f electron of trivalent Ce at the Fermi level, which can make an insulator a metal. A partly filled 4f shell has several states in r²SCAN, and a calculation can end in one that is up to 0.1 eV per atom above the lowest.", "r²SCAN can choose the wrong magnetic order, or give one to a crystal that really has none."], "caution": "The crystal's structure or ground state is in some doubt; see the notes after the results.", "values": {"band_gap_eV": 2.72, "gap_type": "direct", "valence_top_at": "zone-boundary point k = (0, 1, 0)", "conduction_bottom_at": "zone-boundary point k = (0, 1, 0)", "least_direct_gap_eV": 2.72}, "structure": {"cell": {"a": 6.873, "b": 11.908, "c": 7.64, "beta": 107.55}, "sites": [["K", "2a", 0, 0, 0], ["K", "4g", 0, 0.337, 0], ["Ce", "2d", 0, 0.5, 0.5], ["Sc", "4h", 0, 0.1672, 0.5], ["S", "4i", 0.2103, 0, 0.6968], ["S", "8j", 0.244, 0.3223, 0.6977]], "relaxed_in": "r²SCAN", "starting_structure": "a calculated one from the Alexandria database"}, "ground_state": {"method": "r²SCAN", "program": "dft", "energy_above_hull_meV_per_atom": 23, "band_gap_eV": 0.51, "magnetic_order": "ferromagnetic", "kind_of_order_is_decided_in_this_method": false}, "notes_on_the_results": {"notes": ["Both edges belong to the majority spin.", "The remaining notes are on the crystal's structure and ground state.", "The magnetic order is undecided, since the lowest states are too close to rank with confidence."]}, "run_times": {"this_property": ["HSE06 single point with band energies (12 atoms, 3×3×3 k-mesh, bands at 5 k-points, spin-polarised): 98 s on 16 vCPUs (AMD EPYC)."]}}